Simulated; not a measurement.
{"formula": "Eu(BH4)3", "space_group": "Fm-3c", "property": "electric field gradients and quadrupole couplings", "method": {"name": "r²SCAN", "program": "dft", "known_error": "In our tests on 74 crystals, none a known magnet or with a U, 83 quadrupole couplings lay typically 10% from the measured ones, but small ones can be far off, and in four salts with nearly degenerate d orbitals Fe's Mössbauer splittings were mostly 1.6 to 3 times too large."}, "notes": ["The gradients are for atoms at rest. Vzz is the tensor's principal value of largest size. A coupling is the size of eQVzz/h, for the isotope's tabulated quadrupole moment Q (Stone, IAEA, INDC(NDS)-0833, 2021).", "Spin–orbit coupling is left out, which can move the gradients at and beside Eu. In our tests it moved some heavy elements' by next to nothing, and Bi's in Bi₂Se₃ by over half.", "Our tests had no ²H.", "The remaining notes are on the crystal's structure and ground state.", "r²SCAN puts Eu's filled 4f levels too high, which narrows the gap of a compound of divalent Eu or closes it, and its volume can be 5% too small. It also binds trivalent Eu too weakly, by about 0.6 eV for each Eu atom beyond its usual error, in our test against measurement.", "Beside the open 4f shell of trivalent Ce, Eu or Yb, the gap in r²SCAN usually opens at the 4f levels, and was 4 to 8 times too narrow in our tests on five oxides.", "r²SCAN can choose the wrong magnetic order, or give one to a crystal that really has none."], "caution": "Some of these results are doubtful; see the notes after them.", "structure": {"cell": {"a": 11.223}, "sites": [["Eu", "8b", 0, 0, 0], ["B", "24c", 0.25, 0, 0], ["H", "96i", 0, 0.0909, 0.1895]], "relaxed_in": "r²SCAN", "starting_structure": "a guess, made by putting other elements into another crystal's structure, and relaxing or resizing it with learned potentials"}, "values": {"sites": {"Eu": {"Vzz_1e21_V_per_m2": null}, "B": {"Vzz_1e21_V_per_m2": -0.26, "asymmetry": 0.88, "Vzz_axis": "at 37° to the line to its nearest atom, an H", "isotope": "11B", "quadrupole_coupling_size_MHz": 0.253, "highest_NQR_line_MHz": 0.142}, "H": {"Vzz_1e21_V_per_m2": 1.75, "asymmetry": 0.19, "isotope": "2H", "quadrupole_coupling_size_MHz": 0.121, "highest_NQR_line_MHz": 0.096}}}, "ground_state": {"method": "r²SCAN", "program": "dft", "energy_above_hull_meV_per_atom": 77, "magnetic_order": "antiferromagnetic"}, "notes_on_the_results": {"notes": ["In 10²¹ V/m², Vzz comes out as −3.09 (asymmetry 0.00) at Eu. That isn't given as a value, since the f shell isn't half full, and this calculation can't be relied on for which of its orbitals are filled.", "By Löwdin's projections, B's p orbital along the axis of Vzz holds 0.94 electrons, and the two across it 0.86 each on average. These counts move charge from anions to cations, so they compare only between sites with like neighbours, and to about 0.03 electron. In our tests an imbalance of under 0.2 electron followed the gradient poorly.", "The gradients are those of the magnetic state, whose order, uneven filling of the orbitals or slight distortion can give a site a gradient or an asymmetry that the structure's symmetry forbids. Where it makes a site's atoms differ, the largest is given. Vzz runs from +1.69 to +1.75 at H. An NQR line leaves out the hyperfine field of that order, which would split it.", "Where the asymmetry is near 1, Vzz's sign and axis say little.", "The remaining notes are on the crystal's structure and ground state.", "Its Eu has a moment of about 6 μB, which marks it as trivalent, or nearly so. The real trivalent ion has no moment in its ground state, since its orbital moment, which is left out here, cancels its spin. r²SCAN also puts its one empty majority-spin 4f level at or just above the Fermi level, which closes any real gap or makes it far too narrow.", "A distortion to a lower symmetry strains the crystal by up to 1.0% and shifts atoms by up to 0.06 Å, which is averaged out in the structure that is given."]}, "run_times": {"this_property": ["r²SCAN single point with electric field gradients (64 atoms, 64 k-points, spin-polarised): 2.4 min on 16 vCPUs (Intel Xeon).", "r²SCAN single point (64 atoms, 64 k-points, spin-polarised): 3.0 min on 16 vCPUs (Intel Xeon).", "Together these used 86 vCPU-minutes."]}}